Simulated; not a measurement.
{"formula": "SnS", "space_group": "Cmcm", "property": "core-level shift in X-ray photoemission", "of": {"line": "S 2p", "reference": "2H-TaS₂, in space group 194"}, "method": {"name": "r²SCAN without spin–orbit coupling, with a core electron taken out of one atom in a supercell of 48 atoms, and the valence electrons relaxed (ΔSCF). Our own script subtracts the reference crystal's result", "program": "VASP 6.6.1, with our DFT code and pydefect 0.10.1 for a charged supercell's images", "known_error": "In our tests on 31 lines of mostly covalent crystals with a gap and no oxygen or halogen, it missed the measured shifts by 0.3 eV on average, usually too high, and by about 0.9 in diamond, AlN and ZnS, while in ionic oxides most shifts were about 1 eV too high."}, "notes": ["The hole leaves the supercell charged. The screening part includes a correction of +0.12 eV for its periodic images, with the electrons' permittivity of 12.1 to 20.4 that our DFT code gives in r²SCAN.", "Counted from the valence band's top, as the known error's measurements of such crystals are too, a shift tells as much of that top as of the atom's charge. Counted from the Fermi level, as most spectra are, the line would lie higher by up to that top's real distance from the conduction band. The top is r²SCAN's, whose error differs between kinds of state, so a small shift between two crystals with unlike tops may be the functional's.", "A positive shift is a higher binding energy than the reference's. The initial-state part is from the level's depth in the ground state, and the screening part is positive where the hole is screened less well than in the reference. Satellites, vibrations and surfaces are left out.", "The level's depth is from the crystal's own cell, and the screening part from two runs of the supercell with the same settings, with the hole and without. There the hole's atom is a species of its own, and the others may have softer PAW files.", "The reference was calculated at its measured structure.", "The remaining notes are on the crystal's structure and ground state.", "A real form can lie above another if it is made at high pressure or temperature. DFT can also misrank two forms, as r²SCAN puts rutile above anatase, and hcp Co above bcc."], "caution": "The crystal's structure or ground state is in some doubt; see the notes after the results.", "structure": {"cell": {"a": 4.062, "b": 11.565, "c": 4.063}, "sites": [["Sn", "4c", 0, 0.1251, 0.25], ["S", "4c", 0, 0.3476, 0.25]], "relaxed_in": "r²SCAN+rVV10", "starting_structure": "a calculated one from the Materials Project"}, "values": {"binding_energy_from_the_valence_band_top_eV": 161.28, "binding_energy_shift_eV": 0.47, "initial_state_part_eV": 0.5, "screening_part_eV": -0.03, "counted_from": "the valence band's top", "reference_counted_from": "the Fermi level"}, "ground_state": {"method": "r²SCAN+rVV10", "program": "our DFT code", "energy_above_hull_meV_per_atom": 23, "magnetic_order": "none"}, "notes_on_the_results": {"notes": ["The remaining notes are on the crystal's structure and ground state.", "The crystal lies 23 meV per atom above another structure of this formula, a measured one (COD 8104281) in space group Pnma.", "In r²SCAN+rVV10, a gap as narrow as this crystal's is often half the real one, or less."]}, "run_times": {"this_property": ["Our DFT code, r²SCAN DFPT permittivity and Born charges with their ground state (4 atoms, 324 k-points, 324-point k-mesh for the density and further k-points of its own for the field's response): 11 s on 16 vCPUs (AMD EPYC).", "pydefect, image-charge correction: 1 s on 4 vCPUs (AMD EPYC).", "Its runs, timed or not, include those on its reference."]}}